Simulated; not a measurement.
{"formula": "NaCa2ReO6", "space_group": "P2_1/c", "property": "orbital make-up of the electronic states", "method": {"name": "r²SCAN, with Löwdin's projections of the states", "program": "our DFT code", "known_error": "In our tests on 61 crystals, our DFT code and VASP agreed within 0.05 eV on a centre and 1 point on a share nine times in ten, but another choice of orbitals often changes a share by 10 to 60% of itself, and typically moves a centre by 0.1 eV, or by 0.3 for an early metal's d and 0.7 for a metal's p."}, "notes": ["Our DFT code projects the states on free atoms' orbitals, made orthogonal by Löwdin's method, and our own script averages over energy, so counts and shares are approximate.", "A shell's centre is the mean energy of the middle 80% of its filled states, over all its element's atoms, and its marks are the means around their 10% and 90% points. Its count includes its share of the bonds, so a formally empty shell has one too.", "What a shell has below the lowest energy that is counted, as in the 2s bands of N, O and F, is left out, so its count can be short.", "Energies are from the valence-band top, and states are counted down to −12 eV. A shell may have gaps between its marks, so its centre is a mean and needn't be a level. Weight in a distant band can pull a mark far out, and the centre too.", "The shares of the highest filled and the lowest empty state are means over any states that are degenerate with them. Those within 0.3 eV can differ, since a flatter band nearby can outweigh that state.", "The rest of the states lies in shells that aren't named, such as most elements' outer s, or in no orbital, as between the atoms. Most metals' empty p shells aren't projected on, so their neighbours' counts and shares take in part of that weight.", "The empty d shell of Ca is projected on for the shares, and not for the counts.", "The d shell of Ca is wide enough to take in part of the neighbours' states, so its weight in the filled states can be too high.", "These states are calculated without spin–orbit coupling, which would split Re 5d.", "The remaining notes are on the crystal's structure and ground state.", "The gap in r²SCAN is typically 20 to 30% too narrow, by our tests."], "structure": {"cell": {"a": 5.45, "b": 5.799, "c": 9.473, "beta": 123.9}, "sites": [["Na", "2a", 0, 0, 0], ["Ca", "4e", 0.221, 0.0671, 0.7419], ["Re", "2d", 0.5, 0, 0.5], ["O", "4e", 0.1705, 0.1712, 0.4518], ["O", "4e", 0.2669, 0.7311, 0.4255], ["O", "4e", 0.3981, 0.0559, 0.2785]], "relaxed_in": "r²SCAN", "starting_structure": "a calculated one from the Alexandria database"}, "values": {"filled_shells": {"Re 5d": {"electrons_per_atom": 3.8, "centre_eV": -4.66, "lower_mark_eV": -5.0, "upper_mark_eV": -4.3}, "O 2p": {"electrons_per_atom": 5.0, "centre_eV": -1.86, "lower_mark_eV": -4.7, "upper_mark_eV": -0.3}}, "shares_within_0.3_eV_of_the_valence_band_top_percent": {"O 2p": 97, "Ca 3d": 2, "the rest": 1}, "shares_within_0.3_eV_of_the_conduction_band_bottom_percent": {"Re 5d": 55, "O 2p": 35, "Ca 3d": 4, "the rest": 6}, "shares_of_the_highest_filled_state_percent": {"O 2p": 98, "Ca 3d": 1, "the rest": 1}, "shares_of_the_lowest_empty_state_percent": {"Re 5d": 57, "O 2p": 31, "Ca 3d": 3, "the rest": 9}}, "ground_state": {"method": "r²SCAN", "program": "our DFT code", "energy_above_hull_meV_per_atom": 0, "magnetic_order": "none"}, "run_times": {"this_property": ["Our DFT code, r²SCAN single point with density of states, 2 runs (20 atoms, 100 k-points, 700-point k-mesh for the density of states): 63 s each on 16 vCPUs (Intel Xeon).", "Of these, the runs added for the analysis of the shells (methods run: r²SCAN) used 17 vCPU-minutes.", "Of these, the runs added for the analysis of the band edges (methods run: r²SCAN) used 17 vCPU-minutes.", "A calculation may also rest on runs that weren't added for it."]}}